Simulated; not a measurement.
{"formula": "NaPbCrCl6", "space_group": "P-31c", "property": "magnetocrystalline anisotropy and orbital moments", "method": {"name": "r²SCAN with spin–orbit coupling, in the projected form, by second variation", "program": "dft", "known_error": "On insulators with first-row d³ or high-spin d⁵ ions in our tests, it missed the measured anisotropy by up to 0.35 meV per magnetic atom. On eight of those in the DFT code, second variation missed by up to 0.13 meV, which was half of that crystal's measured value, and gave the wrong sign for one with a tiny anisotropy. r²SCAN has no unique form for spins that can tilt. On 60 random magnets with small cells, in the DFT code but with older PAW data and coarser k-meshes, the spin–orbit part in its multicollinear form, which we trust less, differed from the projected form's by a median of 21%, and had the other sign for 6. In the projected form, second variation came within 10% of self-consistent runs for 56 of the 58 of those that had both."}, "notes": ["These values belong to the calculated collinear order, which may well not be the real one, and another order would have others.", "With so heavy an element, second variation can be a third off a self-consistent result.", "The anisotropy is for 0 K, and includes the dipolar energy. We haven't tested the orbital moments against measurements.", "The remaining notes are on the crystal's structure and ground state.", "In our tests on five chlorides and bromides, the gap in r²SCAN with a U was up to 1.5 eV too narrow.", "r²SCAN+U+rVV10 can choose the wrong magnetic order, or give one to a crystal that really has none."], "caution": "Some of these results are doubtful; see the notes after them.", "values": {"anisotropy_constant_MJ_per_m3": -0.014, "anisotropy_energy_meV_per_magnetic_atom": -0.02, "easy_plane_at_right_angles_to": "c", "direction_is_clear_of_the_known_error": false, "spin_magnetisation_T": 0.15, "orbital_moments_μB": {"spins along c": {"Cr": -0.019}, "spins along [1 −1 0]": {"Cr": -0.019}}}, "structure": {"cell": {"a": 6.822, "c": 11.31}, "sites": [["Na", "2b", 0, 0, 0], ["Pb", "2c", "1/3", "2/3", 0.25], ["Cr", "2d", "2/3", "1/3", 0.25], ["Cl", "12i", 0.0572, 0.3808, 0.6274]], "relaxed_in": "r²SCAN+U+rVV10 (U = 1 eV on Cr)", "starting_structure": "a calculated one from the Alexandria database"}, "ground_state": {"method": "r²SCAN+U+rVV10", "program": "dft", "energy_above_hull_meV_per_atom": 49, "magnetic_order": "ferromagnetic", "kind_of_order_is_decided_in_this_method": false}, "notes_on_the_results": {"notes": ["Spin–orbit coupling is added to the collinear state by second variation. In r²SCAN the spin moments within atomic spheres are Cr 2.69 μB. This calculation leaves out the U, so its moments and gap differ from the ground state's. Without spin–orbit coupling, and on a rough k-mesh, the gap is about 2.3 eV.", "The spins come out lying in the plane at right angles to c. Along c they cost 0.0197 meV per magnetic atom more, so K = −0.0139 MJ/m³. K is less than semilocal functionals usually miss by in an insulator, so which direction is easier isn't settled.", "In meV per magnetic atom, the energy along [1 −1 0] less that along c is made of −0.0196 from spin–orbit coupling in second variation and −0.0001 from the dipolar fields between the atoms (without a sample's shape). Half the change in each element's spin–orbit energy is Na +0.0000, Pb −0.0219, Cr −0.0014, Cl +0.0019. That splits what two elements cause together equally between them, and would add up to the first part if second order were exact.", "Orbital moments are means over a site's atoms, projected on orthogonalised (Löwdin) atomic orbitals, in second variation, and positive where parallel to the atom's spin.", "The anisotropy field 2|K|/M would be 0.227 T, but no field, magnetic hardness or energy product is given as a value, since K's sign isn't settled.", "The dipolar part is summed over the spin density of the run without spin–orbit coupling. It leaves out each atom's field on itself, taking an atom to be all the points that lie nearest to it. With touching spheres as the atoms, it would be −0.0006 meV per magnetic atom, in place of −0.0001.", "In its projected form, r²SCAN sees the spin density only along the direction that is being tested, so a tilt of the spins away from that direction has no exchange field.", "The finest k-mesh has 256 points, with a smearing of 0.05 eV. The directions are compared by their free energies at that smearing. The PAW data and the cutoff, of 528 eV, are the defaults of the DFT code.", "The remaining notes are on the crystal's structure and ground state.", "The magnetic order is undecided, since the lowest states are too close to rank with confidence.", "The gap depends on the order: in r²SCAN+U+rVV10 and on the same k-points, another state, with opposed spins and no net moment, has a gap that is 0.10 eV wider."]}, "run_times": {"this_property": ["r²SCAN single point (18 atoms, 32 k-points, spin-polarised): 40 s on 4 vCPUs (Intel Xeon).", "NumPy and SciPy, dipolar sum over the spin density: 44 s on 4 vCPUs (Intel Xeon).", "r²SCAN single point with force-theorem magnetic anisotropy, continued from the converged state, 2 runs (18 atoms, 32 k-points, spin-polarised): 1.7 min and 3.5 min (256-point k-mesh for the non-self-consistent bands) on 4 vCPUs (Intel Xeon).", "Together these used 27 vCPU-minutes."]}}